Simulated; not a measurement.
{"material": "amorphous Pr₀.₆La₀.₄O₁.₀₉N₀.₂₇ on 4H-SiC", "family": "amorphous insulators on GaN and silicon carbide", "design": {"channel": "4H-SiC", "host": "Pr", "guest": "La", "share": 0.4, "nitrogen": 0.2}, "what": "one periodic stack of amorphous Pr₀.₆La₀.₄O₁.₀₉N₀.₂₇ and 4H-SiC(0001), with two interfaces", "formula": "La15Pr22C120H24N13O48Si120", "method": "Quenched from the melt with the learned potential PET-MAD, and partly relaxed in r²SCAN (our DFT code) with the channel's inner planes held. The barriers use this stack's line-up, HSE06 edges for the channel, and dielectric-dependent PBE0 edges for the vibrating glass. The channel is two mirrored halves, whose backs are capped with hydrogen and face each other across a gap.", "check_against_measurements": {"summary": "Barriers for holes were compared with 18 photoemission values from three groups, mostly of simple oxides on GaN. A change of insulator within one group's values was 0.63 eV off, against 1.03 eV for predicting no change, but among the metal oxides alone it was hardly better than predicting no change. Barriers for electrons failed the same check (1.6 eV off, no better than no change), and oxynitrides, the interface's own dipole and the other properties are unchecked.", "properties": {"barrier for holes": {"bar": "missed, with an error in a change of 0.63 eV, where 0.5 was allowed and predicting no change gives 1.03", "least_change_taken_as_resolved": "0.65 eV"}}, "failed": {"barrier for electrons": "an error in a change of 1.63 eV, against a bar of 0.50 and 1.60 for predicting no change"}}, "known_limit": "Against 12 measured cases on GaN and SiC, ten of this method's conduction edges were within about 0.8 eV, as often high as low. MgO's was about 3 eV too low, and that of an oxide of Al and Ti 1.5 eV too high. So a change in the barrier for electrons between insulators was no better than predicting none. Where our DFT code holds a lanthanide's 4f shell in the core, it uses pslibrary's PAW files with an added f projector. That projector was set by agreement with VASP, so a repeat in VASP isn't wholly independent.", "caveats": ["The learned potential treated Pr as La. DFT has Pr with its 4f shell in the core, so the edges leave out any 4f levels.", "By our own rule, a cell is partly crystallised if its cations' strongest Bragg peak is over half a perfect crystal's. Glassy ones have 0.15 to 0.4 of it, and some lie between.", "The hybrid's gaps of these glasses can miss those of real films by about 2 eV either way. Silica's is 9.9 eV against a measured 8.9 (Afanas'ev and Stesmans, 2000), and MgO's barriers on GaN are 2.3 eV for holes and 0.1 for electrons, against a measured 1.2 and 2.8 (Supardan and colleagues, 2019)."], "quench_ps": 14.1, "partly_crystallised": false, "strongest_bragg_peak_of_the_cations": 0.235, "barriers_ev": {"electrons": -0.308, "holes": 0.488}, "r2scan_gap_at_one_k_point_ev": 0.012, "largest_force_left_ev_angstrom": 0.404, "structure_from_learned_potential": {"lattice_angstrom": [[9.228, 5.328, 0.0], [-9.228, 5.328, 0.0], [0.0, 0.0, 47.136]], "sites_fractional": [["Si", 0.0009, 0.5028, 0.576], ["Si", 0.1608, 0.8309, 0.5844], ["Si", 0.0001, 0.0002, 0.5804], ["Si", 0.1662, 0.3375, 0.5754], ["Si", 0.3201, 0.6589, 0.5817], ["Si", 0.3345, 0.1725, 0.5856], ["Si", 0.499, 0.5113, 0.5816], ["Si", 0.669, 0.8394, 0.5821], ["Si", 0.4971, 0.9965, 0.5868], ["Si", 0.671, 0.3338, 0.5836], ["Si", 0.8294, 0.6671, 0.582], ["Si", 0.8479, 0.178, 0.5818], ["C", 0.1654, 0.6714, 0.5668], ["C", 0.3324, 0.0023, 0.5711], ["C", 0.1678, 0.1681, 0.5681], ["C", 0.3336, 0.5034, 0.5663], ["C", 0.495, 0.8302, 0.5703], ["C", 0.5028, 0.3393, 0.5708], ["C", 0.6674, 0.6719, 0.568], ["C", 0.8352, 0.0044, 0.568], ["C", 0.6681, 0.1657, 0.5705], ["C", 0.8308, 0.5009, 0.5681], ["C", 0.9973, 0.8321, 0.5684], ["C", 0.0026, 0.3398, 0.5645], ["Si", 0.167, 0.6683, 0.5273], ["Si", 0.3335, 0.0007, 0.5299], ["Si", 0.1674, 0.1667, 0.5277], ["Si", 0.3338, 0.5009, 0.5269], ["Si", 0.4989, 0.8333, 0.5292], ["Si", 0.5005, 0.3337, 0.5293], ["Si", 0.667, 0.6679, 0.5281], ["Si", 0.833, 0.0003, 0.5281], ["Si", 0.6658, 0.1656, 0.5294], ["Si", 0.8325, 0.4998, 0.5277], ["Si", 0.9997, 0.833, 0.5283], ["Si", 0.0001, 0.334, 0.5258], ["C", 0.1667, 0.5, 0.5147], ["C", 0.3333, 0.8333, 0.5147], ["C", 0.1667, 1.0, 0.5147], ["C", 0.3333, 0.3333, 0.5147], ["C", 0.5, 0.6667, 0.5147], ["C", 0.5, 0.1667, 0.5147], ["C", 0.6667, 0.5, 0.5147], ["C", 0.8333, 0.8333, 0.5147], ["C", 0.6667, 1.0, 0.5147], ["C", 0.8333, 0.3333, 0.5147], ["C", 0.0, 0.6667, 0.5147], ["C", 0.0, 0.1667, 0.5147], ["Si", 0.1667, 0.5, 0.4746], ["Si", 0.3333, 0.8333, 0.4746], ["Si", 0.1667, 1.0, 0.4746], ["Si", 0.3333, 0.3333, 0.4746], ["Si", 0.5, 0.6667, 0.4746], ["Si", 0.5, 0.1667, 0.4746], ["Si", 0.6667, 0.5, 0.4746], ["Si", 0.8333, 0.8333, 0.4746], ["Si", 0.6667, 1.0, 0.4746], ["Si", 0.8333, 0.3333, 0.4746], ["Si", 0.0, 0.6667, 0.4746], ["Si", 0.0, 0.1667, 0.4746], ["C", 0.1667, 0.6667, 0.4612], ["C", 0.3333, 0.0, 0.4612], ["C", 0.1667, 0.1667, 0.4612], ["C", 0.3333, 0.5, 0.4612], ["C", 0.5, 0.8333, 0.4612], ["C", 0.5, 0.3333, 0.4612], ["C", 0.6667, 0.6667, 0.4612], ["C", 0.8333, 0.0, 0.4612], ["C", 0.6667, 0.1667, 0.4612], ["C", 0.8333, 0.5, 0.4612], ["C", 0.0, 0.8333, 0.4612], ["C", 0.0, 0.3333, 0.4612], ["Si", 0.1667, 0.6667, 0.4211], ["Si", 0.3333, 0.0, 0.4211], ["Si", 0.1667, 0.1667, 0.4211], ["Si", 0.3333, 0.5, 0.4211], ["Si", 0.5, 0.8333, 0.4211], ["Si", 0.5, 0.3333, 0.4211], ["Si", 0.6667, 0.6667, 0.4211], ["Si", 0.8333, 0.0, 0.4211], ["Si", 0.6667, 0.1667, 0.4211], ["Si", 0.8333, 0.5, 0.4211], ["Si", 0.0, 0.8333, 0.4211], ["Si", 0.0, 0.3333, 0.4211], ["C", 1.0, 0.5, 0.4079], ["C", 0.1667, 0.8333, 0.4079], ["C", 0.0, 0.0, 0.4079], ["C", 0.1667, 0.3333, 0.4079], ["C", 0.3333, 0.6667, 0.4079], ["C", 0.3333, 0.1667, 0.4079], ["C", 0.5, 0.5, 0.4079], ["C", 0.6667, 0.8333, 0.4079], ["C", 0.5, 1.0, 0.4079], ["C", 0.6667, 0.3333, 0.4079], ["C", 0.8333, 0.6667, 0.4079], ["C", 0.8333, 0.1667, 0.4079], ["Si", 1.0, 0.5, 0.3677], ["Si", 0.1667, 0.8333, 0.3677], ["Si", 0.0, 0.0, 0.3677], ["Si", 0.1667, 0.3333, 0.3677], ["Si", 0.3333, 0.6667, 0.3677], ["Si", 0.3333, 0.1667, 0.3677], ["Si", 0.5, 0.5, 0.3677], ["Si", 0.6667, 0.8333, 0.3677], ["Si", 0.5, 1.0, 0.3677], ["Si", 0.6667, 0.3333, 0.3677], ["Si", 0.8333, 0.6667, 0.3677], ["Si", 0.8333, 0.1667, 0.3677], ["C", 0.1667, 0.6667, 0.3543], ["C", 0.3333, 0.0, 0.3543], ["C", 0.1667, 0.1667, 0.3543], ["C", 0.3333, 0.5, 0.3543], ["C", 0.5, 0.8333, 0.3543], ["C", 0.5, 0.3333, 0.3543], ["C", 0.6667, 0.6667, 0.3543], ["C", 0.8333, 0.0, 0.3543], ["C", 0.6667, 0.1667, 0.3543], ["C", 0.8333, 0.5, 0.3543], ["C", 0.0, 0.8333, 0.3543], ["C", 0.0, 0.3333, 0.3543], ["H", 0.1667, 0.6667, 0.3316], ["H", 0.3333, 0.0, 0.3316], ["H", 0.1667, 0.1667, 0.3316], ["H", 0.3333, 0.5, 0.3316], ["H", 0.5, 0.8333, 0.3316], ["H", 0.5, 0.3333, 0.3316], ["H", 0.6667, 0.6667, 0.3316], ["H", 0.8333, 0.0, 0.3316], ["H", 0.6667, 0.1667, 0.3316], ["H", 0.8333, 0.5, 0.3316], ["H", 0.0, 0.8333, 0.3316], ["H", 0.0, 0.3333, 0.3316], ["Si", 0.9844, 0.4787, 0.9983], ["Si", 0.1709, 0.8357, 0.0003], ["Si", 0.0018, 0.0021, 0.9986], ["Si", 0.1715, 0.334, 0.0002], ["Si", 0.3314, 0.6653, 0.9968], ["Si", 0.3418, 0.1726, 0.0001], ["Si", 0.5076, 0.5045, 0.9981], ["Si", 0.6688, 0.836, 0.9981], ["Si", 0.5033, 0.0051, 0.0], ["Si", 0.6696, 0.3367, 0.0037], ["Si", 0.8426, 0.667, 0.9998], ["Si", 0.8368, 0.1668, 0.0026], ["C", 0.1616, 0.6598, 0.0109], ["C", 0.3373, 0.0032, 0.0137], ["C", 0.1705, 0.167, 0.0128], ["C", 0.3387, 0.5035, 0.0119], ["C", 0.4994, 0.8334, 0.0115], ["C", 0.5027, 0.3384, 0.0141], ["C", 0.6729, 0.6702, 0.0119], ["C", 0.8339, 0.9973, 0.0134], ["C", 0.6698, 0.1684, 0.0142], ["C", 0.8352, 0.5004, 0.0148], ["C", 0.0042, 0.8367, 0.013], ["C", 0.0046, 0.3304, 0.0147], ["Si", 0.1655, 0.6646, 0.0522], ["Si", 0.3337, 0.0004, 0.0535], ["Si", 0.1671, 0.1664, 0.0531], ["Si", 0.3345, 0.5012, 0.0526], ["Si", 0.4993, 0.8327, 0.0525], ["Si", 0.5004, 0.3347, 0.0539], ["Si", 0.6676, 0.6674, 0.0526], ["Si", 0.8334, 0.9995, 0.0534], ["Si", 0.6673, 0.167, 0.0542], ["Si", 0.834, 0.5004, 0.0541], ["Si", 0.0007, 0.8342, 0.0531], ["Si", 0.0009, 0.3331, 0.054], ["C", 0.1667, 0.5, 0.0667], ["C", 0.3333, 0.8333, 0.0667], ["C", 0.1667, 1.0, 0.0667], ["C", 0.3333, 0.3333, 0.0667], ["C", 0.5, 0.6667, 0.0667], ["C", 0.5, 0.1667, 0.0667], ["C", 0.6667, 0.5, 0.0667], ["C", 0.8333, 0.8333, 0.0667], ["C", 0.6667, 1.0, 0.0667], ["C", 0.8333, 0.3333, 0.0667], ["C", 0.0, 0.6667, 0.0667], ["C", 0.0, 0.1667, 0.0667], ["Si", 0.1667, 0.5, 0.1068], ["Si", 0.3333, 0.8333, 0.1068], ["Si", 0.1667, 1.0, 0.1068], ["Si", 0.3333, 0.3333, 0.1068], ["Si", 0.5, 0.6667, 0.1068], ["Si", 0.5, 0.1667, 0.1068], ["Si", 0.6667, 0.5, 0.1068], ["Si", 0.8333, 0.8333, 0.1068], ["Si", 0.6667, 1.0, 0.1068], ["Si", 0.8333, 0.3333, 0.1068], ["Si", 0.0, 0.6667, 0.1068], ["Si", 0.0, 0.1667, 0.1068], ["C", 0.1667, 0.6667, 0.1202], ["C", 0.3333, 0.0, 0.1202], ["C", 0.1667, 0.1667, 0.1202], ["C", 0.3333, 0.5, 0.1202], ["C", 0.5, 0.8333, 0.1202], ["C", 0.5, 0.3333, 0.1202], ["C", 0.6667, 0.6667, 0.1202], ["C", 0.8333, 0.0, 0.1202], ["C", 0.6667, 0.1667, 0.1202], ["C", 0.8333, 0.5, 0.1202], ["C", 0.0, 0.8333, 0.1202], ["C", 0.0, 0.3333, 0.1202], ["Si", 0.1667, 0.6667, 0.1603], ["Si", 0.3333, 0.0, 0.1603], ["Si", 0.1667, 0.1667, 0.1603], ["Si", 0.3333, 0.5, 0.1603], ["Si", 0.5, 0.8333, 0.1603], ["Si", 0.5, 0.3333, 0.1603], ["Si", 0.6667, 0.6667, 0.1603], ["Si", 0.8333, 0.0, 0.1603], ["Si", 0.6667, 0.1667, 0.1603], ["Si", 0.8333, 0.5, 0.1603], ["Si", 0.0, 0.8333, 0.1603], ["Si", 0.0, 0.3333, 0.1603], ["C", 1.0, 0.5, 0.1735], ["C", 0.1667, 0.8333, 0.1735], ["C", 0.0, 0.0, 0.1735], ["C", 0.1667, 0.3333, 0.1735], ["C", 0.3333, 0.6667, 0.1735], ["C", 0.3333, 0.1667, 0.1735], ["C", 0.5, 0.5, 0.1735], ["C", 0.6667, 0.8333, 0.1735], ["C", 0.5, 1.0, 0.1735], ["C", 0.6667, 0.3333, 0.1735], ["C", 0.8333, 0.6667, 0.1735], ["C", 0.8333, 0.1667, 0.1735], ["Si", 1.0, 0.5, 0.2137], ["Si", 0.1667, 0.8333, 0.2137], ["Si", 0.0, 0.0, 0.2137], ["Si", 0.1667, 0.3333, 0.2137], ["Si", 0.3333, 0.6667, 0.2137], ["Si", 0.3333, 0.1667, 0.2137], ["Si", 0.5, 0.5, 0.2137], ["Si", 0.6667, 0.8333, 0.2137], ["Si", 0.5, 1.0, 0.2137], ["Si", 0.6667, 0.3333, 0.2137], ["Si", 0.8333, 0.6667, 0.2137], ["Si", 0.8333, 0.1667, 0.2137], ["C", 0.1667, 0.6667, 0.227], ["C", 0.3333, 0.0, 0.227], ["C", 0.1667, 0.1667, 0.227], ["C", 0.3333, 0.5, 0.227], ["C", 0.5, 0.8333, 0.227], ["C", 0.5, 0.3333, 0.227], ["C", 0.6667, 0.6667, 0.227], ["C", 0.8333, 0.0, 0.227], ["C", 0.6667, 0.1667, 0.227], ["C", 0.8333, 0.5, 0.227], ["C", 0.0, 0.8333, 0.227], ["C", 0.0, 0.3333, 0.227], ["H", 0.1667, 0.6667, 0.2498], ["H", 0.3333, 0.0, 0.2498], ["H", 0.1667, 0.1667, 0.2498], ["H", 0.3333, 0.5, 0.2498], ["H", 0.5, 0.8333, 0.2498], ["H", 0.5, 0.3333, 0.2498], ["H", 0.6667, 0.6667, 0.2498], ["H", 0.8333, 0.0, 0.2498], ["H", 0.6667, 0.1667, 0.2498], ["H", 0.8333, 0.5, 0.2498], ["H", 0.0, 0.8333, 0.2498], ["H", 0.0, 0.3333, 0.2498], ["Pr", 0.0016, 0.9824, 0.8763], ["O", 0.1826, 0.8457, 0.9658], ["La", 0.1297, 0.673, 0.797], ["N", 0.4279, 0.1139, 0.9015], ["O", 0.2771, 0.6188, 0.6151], ["O", 0.7786, 0.7563, 0.8762], ["La", 0.3601, 0.2836, 0.7182], ["O", 0.7017, 0.3487, 0.851], ["O", 0.3543, 0.4584, 0.8718], ["N", 0.0646, 0.7391, 0.838], ["O", 0.2185, 0.4596, 0.7424], ["O", 0.9036, 0.388, 0.6762], ["O", 0.6717, 0.8439, 0.9631], ["O", 0.5548, 0.5552, 0.7534], ["O", 0.694, 0.8231, 0.8143], ["Pr", 0.9708, 0.579, 0.6413], ["Pr", 0.4381, 0.6491, 0.72], ["N", 0.7739, 0.1469, 0.7968], ["O", 0.4574, 0.3326, 0.8156], ["O", 0.692, 0.3445, 0.6187], ["Pr", 0.4147, 0.9622, 0.7247], ["O", 0.5198, 0.5079, 0.9633], ["O", 0.6297, 0.087, 0.6966], ["O", 0.999, 0.0111, 0.9641], ["O", 0.2594, 0.1998, 0.766], ["Pr", 0.7206, 0.3124, 0.7177], ["O", 0.2148, 0.0735, 0.8514], ["La", 0.331, 0.4623, 0.9283], ["O", 0.8416, 0.8248, 0.741], ["N", 0.5783, 0.3937, 0.6935], ["La", 0.5345, 0.9034, 0.794], ["N", 0.6513, 0.7522, 0.6851], ["Pr", 0.0916, 0.9708, 0.7421], ["O", 0.9122, 0.146, 0.8606], ["O", 0.8622, 0.6587, 0.9657], ["N", 0.0663, 0.8008, 0.9022], ["Pr", 0.1209, 0.4132, 0.86], ["Pr", 0.2748, 0.884, 0.8687], ["Pr", 0.5297, 0.3983, 0.6451], ["O", 0.2865, 0.3758, 0.6763], ["N", 0.8739, 0.5053, 0.7775], ["Pr", 0.8732, 0.5923, 0.8709], ["O", 0.012, 0.0077, 0.6149], ["O", 0.7201, 0.1345, 0.9162], ["O", 0.6808, 0.8483, 0.6168], ["O", 0.0073, 0.9173, 0.7911], ["O", 0.1102, 0.162, 0.9092], ["O", 0.5226, 0.6822, 0.9121], ["La", 0.3503, 0.4406, 0.7879], ["O", 0.5553, 0.8634, 0.7448], ["N", 0.9106, 0.2218, 0.6154], ["Pr", 0.5477, 0.7002, 0.8613], ["O", 0.1711, 0.3344, 0.9657], ["Pr", 0.919, 0.0667, 0.814], ["La", 0.2963, 0.9797, 0.6487], ["N", 0.3281, 0.1886, 0.622], ["Pr", 0.0737, 0.3418, 0.6998], ["La", 0.4636, 0.7451, 0.6453], ["O", 0.656, 0.4629, 0.9067], ["La", 0.0816, 0.63, 0.9391], ["Pr", 0.7836, 0.9933, 0.715], ["La", 0.9538, 0.2204, 0.9381], ["Pr", 0.5219, 0.8877, 0.9302], ["La", 0.7336, 0.1598, 0.6475], ["O", 0.3522, 0.7631, 0.6892], ["La", 0.2792, 0.0695, 0.8036], ["O", 0.3265, 0.6643, 0.9613], ["N", 0.1389, 0.804, 0.62], ["La", 0.6772, 0.1273, 0.8663], ["O", 0.8824, 0.2396, 0.7318], ["O", 0.516, 0.0289, 0.9658], ["O", 0.9094, 0.096, 0.6693], ["O", 0.3552, 0.6597, 0.8057], ["O", 0.5401, 0.1916, 0.751], ["N", 0.4951, 0.9844, 0.6234], ["Pr", 0.7498, 0.6305, 0.7083], ["O", 0.0569, 0.1292, 0.7197], ["Pr", 0.6566, 0.2996, 0.7989], ["Pr", 0.7774, 0.7015, 0.7835], ["O", 0.114, 0.323, 0.8113], ["La", 0.6011, 0.2647, 0.9374], ["Pr", 0.9809, 0.3475, 0.7726], ["Pr", 0.8543, 0.8523, 0.6487], ["O", 0.8163, 0.6527, 0.6167], ["O", 0.1128, 0.4543, 0.9104], ["O", 0.507, 0.8808, 0.8758], ["Pr", 0.4517, 0.2922, 0.8676], ["O", 0.4701, 0.0443, 0.8262], ["O", 0.3685, 0.1912, 0.9658], ["La", 0.7286, 0.6889, 0.9317], ["O", 0.2725, 0.8856, 0.7702], ["N", 0.0963, 0.6236, 0.8489], ["La", 0.1988, 0.0271, 0.9347], ["O", 0.9323, 0.7151, 0.675], ["Pr", 0.1232, 0.2355, 0.6361], ["N", 0.9375, 0.4232, 0.9637], ["O", 0.2776, 0.046, 0.7023], ["O", 0.4886, 0.5398, 0.6154]]}, "structure_after_r2scan": {"lattice_angstrom": [[9.228, 5.328, 0.0], [-9.228, 5.328, 0.0], [0.0, 0.0, 47.136]], "sites_fractional": [["Si", 0.0003, 0.5008, 0.5727], ["Si", 0.1562, 0.8262, 0.5849], ["Si", 0.9973, 0.9974, 0.5812], ["Si", 0.1648, 0.3345, 0.5767], ["Si", 0.3184, 0.6551, 0.5812], ["Si", 0.3296, 0.1688, 0.5857], ["Si", 0.4971, 0.5107, 0.5818], ["Si", 0.6667, 0.8384, 0.5822], ["Si", 0.4934, 0.9936, 0.5867], ["Si", 0.6693, 0.3312, 0.5835], ["Si", 0.8272, 0.6666, 0.5819], ["Si", 0.8471, 0.1774, 0.5819], ["C", 0.1642, 0.6696, 0.5666], ["C", 0.3289, 0.9991, 0.5715], ["C", 0.1649, 0.1642, 0.5681], ["C", 0.3317, 0.5001, 0.5662], ["C", 0.493, 0.8284, 0.5702], ["C", 0.5011, 0.3374, 0.5713], ["C", 0.6656, 0.6709, 0.568], ["C", 0.8338, 0.0032, 0.5683], ["C", 0.6666, 0.1639, 0.5707], ["C", 0.8307, 0.4996, 0.5685], ["C", 0.9954, 0.8304, 0.5686], ["C", 0.0021, 0.3379, 0.5644], ["Si", 0.1673, 0.6685, 0.5269], ["Si", 0.3325, 0.0001, 0.5301], ["Si", 0.1669, 0.1662, 0.528], ["Si", 0.3335, 0.4999, 0.5271], ["Si", 0.4985, 0.8325, 0.5292], ["Si", 0.4998, 0.3331, 0.5296], ["Si", 0.6668, 0.6682, 0.5282], ["Si", 0.8328, 0.0001, 0.5284], ["Si", 0.6653, 0.1648, 0.5295], ["Si", 0.8323, 0.4998, 0.5273], ["Si", 0.9993, 0.8332, 0.5286], ["Si", 0.0006, 0.3336, 0.5256], ["C", 0.1667, 0.5, 0.5147], ["C", 0.3333, 0.8333, 0.5147], ["C", 0.1667, 1.0, 0.5147], ["C", 0.3333, 0.3333, 0.5147], ["C", 0.5, 0.6667, 0.5147], ["C", 0.5, 0.1667, 0.5147], ["C", 0.6667, 0.5, 0.5147], ["C", 0.8333, 0.8333, 0.5147], ["C", 0.6667, 1.0, 0.5147], ["C", 0.8333, 0.3333, 0.5147], ["C", 0.0, 0.6667, 0.5147], ["C", 0.0, 0.1667, 0.5147], ["Si", 0.1667, 0.5, 0.4746], ["Si", 0.3333, 0.8333, 0.4746], ["Si", 0.1667, 1.0, 0.4746], ["Si", 0.3333, 0.3333, 0.4746], ["Si", 0.5, 0.6667, 0.4746], ["Si", 0.5, 0.1667, 0.4746], ["Si", 0.6667, 0.5, 0.4746], ["Si", 0.8333, 0.8333, 0.4746], ["Si", 0.6667, 1.0, 0.4746], ["Si", 0.8333, 0.3333, 0.4746], ["Si", 0.0, 0.6667, 0.4746], ["Si", 0.0, 0.1667, 0.4746], ["C", 0.1667, 0.6667, 0.4612], ["C", 0.3333, 0.0, 0.4612], ["C", 0.1667, 0.1667, 0.4612], ["C", 0.3333, 0.5, 0.4612], ["C", 0.5, 0.8333, 0.4612], ["C", 0.5, 0.3333, 0.4612], ["C", 0.6667, 0.6667, 0.4612], ["C", 0.8333, 0.0, 0.4612], ["C", 0.6667, 0.1667, 0.4612], ["C", 0.8333, 0.5, 0.4612], ["C", 0.0, 0.8333, 0.4612], ["C", 0.0, 0.3333, 0.4612], ["Si", 0.1667, 0.6667, 0.4211], ["Si", 0.3333, 0.0, 0.4211], ["Si", 0.1667, 0.1667, 0.4211], ["Si", 0.3333, 0.5, 0.4211], ["Si", 0.5, 0.8333, 0.4211], ["Si", 0.5, 0.3333, 0.4211], ["Si", 0.6667, 0.6667, 0.4211], ["Si", 0.8333, 0.0, 0.4211], ["Si", 0.6667, 0.1667, 0.4211], ["Si", 0.8333, 0.5, 0.4211], ["Si", 0.0, 0.8333, 0.4211], ["Si", 0.0, 0.3333, 0.4211], ["C", 1.0, 0.5, 0.4079], ["C", 0.1667, 0.8333, 0.4079], ["C", 0.0, 0.0, 0.4079], ["C", 0.1667, 0.3333, 0.4079], ["C", 0.3333, 0.6667, 0.4079], ["C", 0.3333, 0.1667, 0.4079], ["C", 0.5, 0.5, 0.4079], ["C", 0.6667, 0.8333, 0.4079], ["C", 0.5, 1.0, 0.4079], ["C", 0.6667, 0.3333, 0.4079], ["C", 0.8333, 0.6667, 0.4079], ["C", 0.8333, 0.1667, 0.4079], ["Si", 1.0, 0.5, 0.3677], ["Si", 0.1667, 0.8333, 0.3677], ["Si", 0.0, 0.0, 0.3677], ["Si", 0.1667, 0.3333, 0.3677], ["Si", 0.3333, 0.6667, 0.3677], ["Si", 0.3333, 0.1667, 0.3677], ["Si", 0.5, 0.5, 0.3677], ["Si", 0.6667, 0.8333, 0.3677], ["Si", 0.5, 1.0, 0.3677], ["Si", 0.6667, 0.3333, 0.3677], ["Si", 0.8333, 0.6667, 0.3677], ["Si", 0.8333, 0.1667, 0.3677], ["C", 0.1667, 0.6667, 0.3543], ["C", 0.3333, 0.0, 0.3543], ["C", 0.1667, 0.1667, 0.3543], ["C", 0.3333, 0.5, 0.3543], ["C", 0.5, 0.8333, 0.3543], ["C", 0.5, 0.3333, 0.3543], ["C", 0.6667, 0.6667, 0.3543], ["C", 0.8333, 0.0, 0.3543], ["C", 0.6667, 0.1667, 0.3543], ["C", 0.8333, 0.5, 0.3543], ["C", 0.0, 0.8333, 0.3543], ["C", 0.0, 0.3333, 0.3543], ["H", 0.1667, 0.6667, 0.3316], ["H", 0.3333, 0.0, 0.3316], ["H", 0.1667, 0.1667, 0.3316], ["H", 0.3333, 0.5, 0.3316], ["H", 0.5, 0.8333, 0.3316], ["H", 0.5, 0.3333, 0.3316], ["H", 0.6667, 0.6667, 0.3316], ["H", 0.8333, 0.0, 0.3316], ["H", 0.6667, 0.1667, 0.3316], ["H", 0.8333, 0.5, 0.3316], ["H", 0.0, 0.8333, 0.3316], ["H", 0.0, 0.3333, 0.3316], ["Si", 0.9799, 0.4752, 0.9991], ["Si", 0.1665, 0.8303, 0.9992], ["Si", 0.9995, 0.0003, 0.9987], ["Si", 0.1681, 0.3312, 0.0003], ["Si", 0.3284, 0.6625, 0.9966], ["Si", 0.3377, 0.1688, 0.9997], ["Si", 0.5041, 0.5016, 0.9977], ["Si", 0.666, 0.8343, 0.9976], ["Si", 0.499, 0.0008, 0.9998], ["Si", 0.67, 0.3362, 0.0048], ["Si", 0.8391, 0.666, 0.0001], ["Si", 0.8351, 0.1692, 0.0037], ["C", 0.1591, 0.657, 0.0107], ["C", 0.3328, 0.9989, 0.0131], ["C", 0.1684, 0.1651, 0.0129], ["C", 0.3361, 0.5009, 0.0116], ["C", 0.4971, 0.8309, 0.0114], ["C", 0.5006, 0.3358, 0.0135], ["C", 0.6696, 0.6683, 0.0116], ["C", 0.8315, 0.9972, 0.0128], ["C", 0.6664, 0.1662, 0.014], ["C", 0.8339, 0.5011, 0.0154], ["C", 0.0022, 0.8349, 0.0128], ["C", 0.0039, 0.3299, 0.0154], ["Si", 0.1647, 0.6639, 0.0521], ["Si", 0.3326, 0.9994, 0.0531], ["Si", 0.1669, 0.1658, 0.053], ["Si", 0.3343, 0.5008, 0.0524], ["Si", 0.4987, 0.8319, 0.0524], ["Si", 0.5003, 0.3343, 0.0537], ["Si", 0.6669, 0.6672, 0.0524], ["Si", 0.8331, 0.9996, 0.0533], ["Si", 0.6669, 0.1668, 0.0543], ["Si", 0.8336, 0.5008, 0.0545], ["Si", 0.0006, 0.8341, 0.0529], ["Si", 0.0013, 0.3329, 0.0544], ["C", 0.1667, 0.5, 0.0667], ["C", 0.3333, 0.8333, 0.0667], ["C", 0.1667, 1.0, 0.0667], ["C", 0.3333, 0.3333, 0.0667], ["C", 0.5, 0.6667, 0.0667], ["C", 0.5, 0.1667, 0.0667], ["C", 0.6667, 0.5, 0.0667], ["C", 0.8333, 0.8333, 0.0667], ["C", 0.6667, 1.0, 0.0667], ["C", 0.8333, 0.3333, 0.0667], ["C", 0.0, 0.6667, 0.0667], ["C", 0.0, 0.1667, 0.0667], ["Si", 0.1667, 0.5, 0.1068], ["Si", 0.3333, 0.8333, 0.1068], ["Si", 0.1667, 1.0, 0.1068], ["Si", 0.3333, 0.3333, 0.1068], ["Si", 0.5, 0.6667, 0.1068], ["Si", 0.5, 0.1667, 0.1068], ["Si", 0.6667, 0.5, 0.1068], ["Si", 0.8333, 0.8333, 0.1068], ["Si", 0.6667, 1.0, 0.1068], ["Si", 0.8333, 0.3333, 0.1068], ["Si", 0.0, 0.6667, 0.1068], ["Si", 0.0, 0.1667, 0.1068], ["C", 0.1667, 0.6667, 0.1202], ["C", 0.3333, 0.0, 0.1202], ["C", 0.1667, 0.1667, 0.1202], ["C", 0.3333, 0.5, 0.1202], ["C", 0.5, 0.8333, 0.1202], ["C", 0.5, 0.3333, 0.1202], ["C", 0.6667, 0.6667, 0.1202], ["C", 0.8333, 0.0, 0.1202], ["C", 0.6667, 0.1667, 0.1202], ["C", 0.8333, 0.5, 0.1202], ["C", 0.0, 0.8333, 0.1202], ["C", 0.0, 0.3333, 0.1202], ["Si", 0.1667, 0.6667, 0.1603], ["Si", 0.3333, 0.0, 0.1603], ["Si", 0.1667, 0.1667, 0.1603], ["Si", 0.3333, 0.5, 0.1603], ["Si", 0.5, 0.8333, 0.1603], ["Si", 0.5, 0.3333, 0.1603], ["Si", 0.6667, 0.6667, 0.1603], ["Si", 0.8333, 0.0, 0.1603], ["Si", 0.6667, 0.1667, 0.1603], ["Si", 0.8333, 0.5, 0.1603], ["Si", 0.0, 0.8333, 0.1603], ["Si", 0.0, 0.3333, 0.1603], ["C", 1.0, 0.5, 0.1735], ["C", 0.1667, 0.8333, 0.1735], ["C", 0.0, 0.0, 0.1735], ["C", 0.1667, 0.3333, 0.1735], ["C", 0.3333, 0.6667, 0.1735], ["C", 0.3333, 0.1667, 0.1735], ["C", 0.5, 0.5, 0.1735], ["C", 0.6667, 0.8333, 0.1735], ["C", 0.5, 1.0, 0.1735], ["C", 0.6667, 0.3333, 0.1735], ["C", 0.8333, 0.6667, 0.1735], ["C", 0.8333, 0.1667, 0.1735], ["Si", 1.0, 0.5, 0.2137], ["Si", 0.1667, 0.8333, 0.2137], ["Si", 0.0, 0.0, 0.2137], ["Si", 0.1667, 0.3333, 0.2137], ["Si", 0.3333, 0.6667, 0.2137], ["Si", 0.3333, 0.1667, 0.2137], ["Si", 0.5, 0.5, 0.2137], ["Si", 0.6667, 0.8333, 0.2137], ["Si", 0.5, 1.0, 0.2137], ["Si", 0.6667, 0.3333, 0.2137], ["Si", 0.8333, 0.6667, 0.2137], ["Si", 0.8333, 0.1667, 0.2137], ["C", 0.1667, 0.6667, 0.227], ["C", 0.3333, 0.0, 0.227], ["C", 0.1667, 0.1667, 0.227], ["C", 0.3333, 0.5, 0.227], ["C", 0.5, 0.8333, 0.227], ["C", 0.5, 0.3333, 0.227], ["C", 0.6667, 0.6667, 0.227], ["C", 0.8333, 0.0, 0.227], ["C", 0.6667, 0.1667, 0.227], ["C", 0.8333, 0.5, 0.227], ["C", 0.0, 0.8333, 0.227], ["C", 0.0, 0.3333, 0.227], ["H", 0.1667, 0.6667, 0.2498], ["H", 0.3333, 0.0, 0.2498], ["H", 0.1667, 0.1667, 0.2498], ["H", 0.3333, 0.5, 0.2498], ["H", 0.5, 0.8333, 0.2498], ["H", 0.5, 0.3333, 0.2498], ["H", 0.6667, 0.6667, 0.2498], ["H", 0.8333, 0.0, 0.2498], ["H", 0.6667, 0.1667, 0.2498], ["H", 0.8333, 0.5, 0.2498], ["H", 0.0, 0.8333, 0.2498], ["H", 0.0, 0.3333, 0.2498], ["Pr", 0.9743, 0.9527, 0.8762], ["O", 0.1705, 0.8292, 0.9645], ["La", 0.1107, 0.642, 0.7975], ["N", 0.4171, 0.1064, 0.9001], ["O", 0.2689, 0.6111, 0.6142], ["O", 0.7497, 0.726, 0.8727], ["La", 0.3364, 0.2569, 0.7177], ["O", 0.6521, 0.3271, 0.8501], ["O", 0.3336, 0.4387, 0.8708], ["N", 0.0492, 0.7107, 0.8379], ["O", 0.1706, 0.4422, 0.7446], ["O", 0.8822, 0.3677, 0.6771], ["O", 0.6677, 0.8416, 0.9626], ["O", 0.5011, 0.5087, 0.7472], ["O", 0.6679, 0.7999, 0.8142], ["Pr", 0.9492, 0.568, 0.6427], ["Pr", 0.3878, 0.6141, 0.7171], ["N", 0.7352, 0.1191, 0.7991], ["O", 0.4137, 0.2979, 0.8127], ["O", 0.6939, 0.344, 0.6186], ["Pr", 0.3864, 0.9353, 0.7241], ["O", 0.5133, 0.5016, 0.9628], ["O", 0.5997, 0.0572, 0.6945], ["O", 0.9941, 0.0087, 0.9642], ["O", 0.2219, 0.1643, 0.7637], ["Pr", 0.6882, 0.2786, 0.715], ["O", 0.1814, 0.0455, 0.8496], ["La", 0.3146, 0.4582, 0.9293], ["O", 0.8058, 0.7888, 0.7409], ["N", 0.5479, 0.3569, 0.6906], ["La", 0.5093, 0.8777, 0.7934], ["N", 0.6195, 0.7288, 0.6837], ["Pr", 0.0566, 0.9342, 0.7402], ["O", 0.886, 0.1275, 0.8607], ["O", 0.8547, 0.654, 0.966], ["N", 0.0451, 0.7989, 0.9029], ["Pr", 0.095, 0.3884, 0.8608], ["Pr", 0.2504, 0.8618, 0.8685], ["Pr", 0.523, 0.3851, 0.6424], ["O", 0.2564, 0.3717, 0.6807], ["N", 0.8357, 0.4824, 0.7806], ["Pr", 0.8358, 0.5606, 0.868], ["O", 0.003, 0.0002, 0.6158], ["O", 0.7037, 0.1125, 0.9159], ["O", 0.6757, 0.8498, 0.6171], ["O", 0.9774, 0.8897, 0.7907], ["O", 0.0917, 0.1435, 0.908], ["O", 0.5099, 0.6669, 0.9113], ["La", 0.3115, 0.4121, 0.7857], ["O", 0.5174, 0.8269, 0.7437], ["N", 0.9161, 0.2313, 0.6153], ["Pr", 0.5178, 0.6808, 0.8601], ["O", 0.1583, 0.3268, 0.9658], ["Pr", 0.8879, 0.0455, 0.8152], ["La", 0.2878, 0.9697, 0.6485], ["N", 0.319, 0.1822, 0.6221], ["Pr", 0.0335, 0.304, 0.7026], ["La", 0.4512, 0.7378, 0.6449], ["O", 0.7083, 0.4708, 0.9114], ["La", 0.0345, 0.609, 0.9378], ["Pr", 0.7473, 0.959, 0.7153], ["La", 0.9404, 0.2011, 0.9375], ["Pr", 0.508, 0.8718, 0.9306], ["La", 0.7252, 0.1457, 0.6465], ["O", 0.3252, 0.7491, 0.6871], ["La", 0.2404, 0.034, 0.8014], ["O", 0.3235, 0.6597, 0.961], ["N", 0.1291, 0.7906, 0.6203], ["La", 0.6453, 0.1099, 0.8666], ["O", 0.8395, 0.2004, 0.734], ["O", 0.5124, 0.0237, 0.9657], ["O", 0.8892, 0.0769, 0.6689], ["O", 0.3389, 0.6349, 0.8085], ["O", 0.5095, 0.1634, 0.7499], ["N", 0.4891, 0.9818, 0.6232], ["Pr", 0.7021, 0.5989, 0.7074], ["O", 0.012, 0.0888, 0.7193], ["Pr", 0.6125, 0.2691, 0.7977], ["Pr", 0.7602, 0.6808, 0.7844], ["O", 0.079, 0.3012, 0.81], ["La", 0.5902, 0.2487, 0.9371], ["Pr", 0.9318, 0.3199, 0.7741], ["Pr", 0.8388, 0.8398, 0.649], ["O", 0.8095, 0.6484, 0.6166], ["O", 0.0871, 0.4328, 0.9111], ["O", 0.4787, 0.8619, 0.8762], ["Pr", 0.4004, 0.2571, 0.8635], ["O", 0.4314, 0.0141, 0.8254], ["O", 0.3615, 0.1847, 0.9653], ["La", 0.7195, 0.6785, 0.9312], ["O", 0.2407, 0.8522, 0.7681], ["N", 0.0711, 0.5961, 0.8497], ["La", 0.1865, 0.0169, 0.9345], ["O", 0.8985, 0.6885, 0.6761], ["Pr", 0.1131, 0.2268, 0.6376], ["N", 0.9084, 0.3967, 0.9659], ["O", 0.2426, 0.0132, 0.7022], ["O", 0.4857, 0.5394, 0.6156]]}, "definitions": "The barrier for holes is the channel's valence edge less the insulator's, and that for electrons is the insulator's conduction edge less the channel's. By our own rule, the glass's valence edge passes over one filled level for every 20 anions, which in oxides usually puts it 0.2 to 0.7 eV under the highest, and with nitrogen can put it further. Its conduction edge passes over up to as many empty levels that are spread over fewer than ten atoms.", "run_times": ["r²SCAN and HSE06 on the channel's crystal in our DFT code (8 atoms): 8 s on 16 vCPUs (Intel Xeon).", "melt, quench and vibrations of the glass with PET-MAD, 6 runs (90 atoms): 618 to 2,422 s each on 4 vCPUs (AMD EPYC, Intel Xeon).", "r²SCAN relaxation of the glass in our DFT code, 6 runs (90 atoms): 426 to 1,039 s each on 16 vCPUs (Intel Xeon).", "levels of the glass in our DFT code, once with HSE06 and twice with dielectric-dependent PBE0, 6 runs (90 atoms): 264 to 1,221 s each on 16 vCPUs (AMD EPYC, Intel Xeon).", "melt and quench of the insulator on the channel with PET-MAD, 10 runs (266 atoms): 526 to 1,478 s each on 16 vCPUs (AMD EPYC, Intel Xeon).", "r²SCAN relaxation of the stack in our DFT code, 10 runs (362 atoms): 321 to 857 s each on 16 vCPUs (AMD EPYC, Intel Xeon)."]}